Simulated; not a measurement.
{"formula": "Ag3Sn2Si3P6", "space_group": "I-43m", "property": "orbital make-up of the electronic states", "method": {"name": "r²SCAN, with Löwdin's projections of the states", "program": "our DFT code", "known_error": "In our tests on 61 crystals, our DFT code and VASP agreed within 0.05 eV on a centre and 1 point on a share nine times in ten, but another choice of orbitals often changes a share by 10 to 60% of itself, and typically moves a centre by 0.1 eV, or by 0.3 for an early metal's d and 0.7 for a metal's p."}, "notes": ["Our DFT code projects the states on free atoms' orbitals, made orthogonal by Löwdin's method, and our own script averages over energy, so counts and shares are approximate.", "A shell's centre is the mean energy of the middle 80% of its filled states, over all its element's atoms, and its marks are the means around their 10% and 90% points. Its count includes its share of the bonds, so a formally empty shell has one too.", "The shares of the highest filled and the lowest empty state are means over any states that are degenerate with them. Those within 0.3 eV can differ, since a flatter band nearby can outweigh that state.", "The rest of the states lies in shells that aren't named, such as most elements' outer s, or in no orbital, as between the atoms. Most metals' empty p shells aren't projected on, so their neighbours' counts and shares take in part of that weight.", "These states are calculated without spin–orbit coupling, which would split Sn 5p."], "caution": "The crystal's structure or ground state is in some doubt; see the notes after the results.", "values": {"filled_shells": {"Ag 4d": {"electrons_per_atom": 9.8, "centre_eV": -5.17, "lower_mark_eV": -6.2, "upper_mark_eV": -3.8}, "Sn 5s": {"electrons_per_atom": 1.6, "centre_eV": -7.18, "lower_mark_eV": -11.3, "upper_mark_eV": -1.3}, "Sn 5p": {"electrons_per_atom": 2.3, "centre_eV": -4.31, "lower_mark_eV": null, "upper_mark_eV": -1.8}, "Si 3p": {"electrons_per_atom": 2.4, "centre_eV": null, "lower_mark_eV": null, "upper_mark_eV": -3.0}, "P 3p": {"electrons_per_atom": 3.7, "centre_eV": -4.45, "lower_mark_eV": -8.2, "upper_mark_eV": -1.9}}, "shares_within_0.3_eV_of_the_valence_band_top_percent": {"P 3p": 31, "Sn 5s": 30, "Sn 5p": 10, "Ag 4d": 6, "Si 3p": 2, "the rest": 21}, "shares_within_0.3_eV_of_the_conduction_band_bottom_percent": {"Sn 5p": 27, "P 3p": 18, "Si 3p": 16, "Sn 5s": 4, "Ag 4d": 3, "the rest": 33}, "shares_of_the_highest_filled_state_percent": {"P 3p": 32, "Sn 5s": 32, "Sn 5p": 7, "Ag 4d": 6, "Si 3p": 2, "the rest": 21}, "shares_of_the_lowest_empty_state_percent": {"Sn 5p": 26, "Si 3p": 16, "P 3p": 14, "Sn 5s": 6, "Ag 4d": 2, "the rest": 36}}, "structure": {"cell": {"a": 10.407}, "sites": [["Ag", "12e", 0.1966, 0, 0], ["Sn", "8c", 0.2053, 0.2053, 0.2053], ["Si", "12d", 0.25, 0.5, 0], ["P", "24g", 0.1257, 0.1257, 0.6266]], "relaxed_in": "r²SCAN", "starting_structure": "a measured one from the Crystallography Open Database"}, "ground_state": {"method": "r²SCAN", "program": "our DFT code", "energy_above_hull_meV_per_atom": 0, "magnetic_order": "none"}, "notes_on_the_results": {"notes": ["Part of Si 3p lies far down, among the s bands, which pull its lower mark down to −12.4 eV, and can pull its centre too, which comes out at −6.62 eV, so neither is given as a value.", "Part of Sn 5p lies far down, among the s bands, which pull its lower mark down to −10.4 eV, so that isn't given as a value.", "Energies are from the valence-band top, and states are counted down to −12 eV, or −17 for Sn 5s, Sn 5p, Si 3p and P 3p. A shell may have gaps between its marks, so its centre is a mean and needn't be a level. Weight in a distant band can pull a mark far out, and the centre too.", "The remaining notes are on the crystal's structure and ground state.", "In r²SCAN, a gap as narrow as this crystal's is often half the real one, or less."]}, "run_times": {"this_property": ["Our DFT code, r²SCAN single point with density of states (28 atoms, 4×4×4 k-mesh, 8×8×8 k-mesh for the density of states): 57 s on 16 vCPUs (AMD EPYC)."]}}